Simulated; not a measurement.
{"material": "amorphous SiO₂/largely crystalline HfO₂ with an oxide layer of 75% W and 25% Na", "family": "dipole layers between amorphous silica and largely crystalline hafnia", "design": {"dopant": "W", "codopant": "Na", "share": 25}, "added_cations_1e14_per_cm2": {"Na": 1.81, "W": 5.44}, "method": "Learned potentials made this structure. NEP89 quenched the two films, and PET-MAD relaxed them, and then, with every mass set to 25 u, melted the middle of the stack at 5000 K, held it at 3200 K for 4.5 ps, cooled it to 1400 K in 9 ps and then to 100 K, and relaxed it. r²SCAN at 500 eV (PAW, Γ point, dipole correction) then relaxed it for up to 12 steps, towards 0.12 eV/Å. Atoms tagged 0 stayed where the potentials put them, and those tagged 2 moved as one body. The undoped stacks' and crystalline oxides' values were calculated beforehand in the DFT code, with the same PAW files. A threshold shift is the vacuum step of a blank, which is the same stack with a layer of HfO₂, less this stack's.", "check_against_measurements": "This method missed its check: for six elements, differences between mean shifts were 0.32 V off, where 0.25 was allowed and predicting no change gives 0.44. That supports a large change's direction, and not its size. The other quantities are unchecked. No measured shift was compared for Na. No measured shift was compared for W.", "limits": "There is no silicon channel, gate metal or fixed charge, and the layer was put at the interface by hand. The potentials have no explicit long-range electrostatics. PET-MAD's energies favour large dipoles more than r²SCAN's do, so it probably exaggerates differences between layers. The slab's free faces can set its gap. The melt's height is fixed by an assumed volume for each oxide, which the added thickness mostly repeats.", "note": "This is one small glass. Its step scatters from glass to glass by 0.6 to 1.2 V, depending on the layer, so only the mean of many is a prediction. A state's shares are as the DFT code divides it among the atoms, and another division would give other shares.", "zero_of_the_shifts": "The blank only adds HfO₂ to HfO₂, which should shift nothing, yet its vacuum step lies 0.26 ± 0.05 V from that of the stack with no layer, for an unknown cause. So the zero of these shifts is unsure by about that much, and those from the blank were mostly more negative than the measured ones.", "threshold_shift_of_all_cells_V": {"mean": -0.614, "standard_error": 0.08, "cells": 126, "mean_from_the_stack_with_no_layer": -0.355}, "r2SCAN": {"vacuum_step_hafnia_less_silica_eV": -0.922, "slab_gap_eV": 3.112, "highest_filled_state_shares": {"O": 0.96, "Si": 0.0, "Hf": 0.02, "W": 0.02, "Na": 0.0}, "lowest_empty_state_shares": {"O": 0.4, "Si": 0.01, "Hf": 0.03, "W": 0.56, "Na": 0.0}, "threshold_shift_V": -1.006, "largest_force_left_eV_per_angstrom": 0.099, "dopants": {"Na": {"effective_coordination_number": 5.21, "oxygen_bond_angstrom": 2.39, "share_of_its_oxygens_on_Si": 0.1, "share_of_its_oxygens_on_Hf": 0.5}, "W": {"effective_coordination_number": 4.07, "oxygen_bond_angstrom": 1.805, "share_of_its_oxygens_on_Si": 0.09, "share_of_its_oxygens_on_Hf": 0.39}}, "Si_O_Si_bridges": 47, "oxygens_on_one_Si": 2, "O_O_bonds": 0}, "structure_from_the_learned_potentials": {"cell_angstrom": [10.5, 10.5, 30.0], "elements": "O O O O Si O O Si Si Si O O Si O O O O Si Si O O O O O Si Si O Si O O O O O Si Si Si O Si Si Si Si O O O O O O Si O O O O O O O O O O Si Si Si O O Si O O Si O O O Si O O O O O Hf O O Hf O O O O Hf O O O O O O O Hf O Hf O Hf O O Hf O O Hf Hf Hf Hf O Hf Hf O O Hf O O Hf O O O O O O Hf Hf O Hf O O O O O Hf Hf Hf O O Hf O Hf O O Hf O O O W Na O O O W O O O W O O Na O O O W O O O W O W O O O O", "tags": "101101000001100010010001011001010111111110001101100101011110111010010001211112222122122111112211122211121112211212122121211121121212222212211222111111111111111111111111111", "positions_angstrom": [[0.554, 5.513, 10.399], [8.428, 9.501, 7.33], [1.207, 2.448, 9.573], [1.05, 6.239, 12.845], [6.46, 1.243, 5.853], [7.193, 6.529, 11.67], [7.334, 5.438, 5.57], [0.918, 10.482, 6.368], [5.293, 10.36, 8.098], [8.407, 6.592, 6.029], [3.147, 2.494, 5.936], [9.275, 4.992, 12.262], [6.67, 7.874, 10.89], [2.041, 4.934, 5.907], [6.105, 4.55, 7.82], [6.341, 0.931, 7.446], [5.225, 10.41, 9.692], [0.314, 2.493, 8.18], [7.405, 8.448, 8.025], [1.91, 9.915, 9.944], [0.814, 1.424, 7.09], [8.409, 8.034, 5.198], [5.873, 8.886, 7.637], [4.535, 5.144, 10.056], [0.693, 5.272, 6.774], [5.329, 10.375, 11.316], [5.649, 1.388, 11.844], [3.574, 0.929, 5.982], [9.287, 2.164, 8.573], [5.372, 2.804, 9.642], [3.861, 0.274, 7.457], [3.861, 9.972, 11.847], [2.281, 0.068, 5.47], [0.565, 9.461, 9.157], [2.311, 7.272, 12.814], [0.348, 5.078, 11.938], [3.562, 6.612, 12.043], [1.134, 6.691, 9.487], [9.07, 1.285, 9.915], [7.652, 5.062, 12.297], [2.298, 10.066, 11.509], [7.872, 6.982, 7.521], [10.147, 10.115, 5.419], [5.003, 0.852, 5.183], [6.403, 9.224, 11.788], [0.187, 7.977, 9.661], [0.218, 3.897, 7.439], [6.41, 2.416, 10.834], [1.717, 1.039, 11.893], [9.927, 5.966, 6.003], [1.153, 6.205, 8.002], [5.222, 7.577, 10.229], [7.592, 0.254, 5.193], [1.696, 8.739, 12.316], [3.555, 4.084, 7.947], [7.514, 1.382, 10.225], [2.676, 7.097, 9.747], [7.206, 4.876, 13.841], [0.886, 2.258, 11.194], [6.264, 4.364, 6.188], [4.001, 6.586, 10.492], [9.8, 10.368, 9.614], [7.026, 3.785, 11.464], [4.898, 4.13, 8.861], [9.802, 1.903, 11.227], [6.743, 2.852, 5.739], [3.355, 4.049, 6.321], [1.081, 3.628, 12.04], [0.94, 9.397, 7.572], [4.732, 4.597, 5.633], [8.635, 9.6, 5.721], [7.593, 8.351, 9.642], [4.474, 9.638, 23.001], [7.781, 10.362, 15.881], [3.559, 1.204, 17.426], [2.896, 6.149, 19.229], [9.84, 4.606, 18.736], [7.243, 0.892, 24.761], [1.945, 9.636, 22.795], [0.703, 2.638, 24.383], [7.243, 7.894, 24.773], [0.546, 0.911, 20.95], [7.243, 4.387, 24.767], [4.8, 4.392, 24.809], [4.284, 0.647, 19.331], [4.799, 7.886, 24.812], [4.478, 2.64, 22.996], [8.038, 7.915, 20.974], [8.441, 0.942, 21.183], [8.382, 4.447, 21.23], [3.098, 4.461, 21.15], [2.879, 9.621, 19.146], [5.948, 2.639, 24.39], [9.721, 9.638, 23.004], [4.225, 4.618, 19.39], [5.435, 6.44, 19.596], [7.398, 2.704, 20.672], [4.801, 0.891, 24.812], [7.194, 6.147, 22.812], [5.946, 9.638, 24.393], [3.601, 4.119, 17.477], [2.965, 7.869, 21.11], [9.801, 0.863, 19.325], [0.698, 6.139, 24.386], [1.896, 2.542, 20.67], [1.582, 9.582, 20.713], [0.28, 9.558, 19.062], [3.36, 7.888, 23.281], [5.942, 6.139, 24.393], [0.876, 8.399, 16.238], [8.187, 2.788, 15.248], [8.607, 7.89, 23.294], [3.104, 9.775, 15.581], [7.193, 9.64, 22.808], [7.105, 5.972, 20.637], [4.477, 6.14, 22.993], [10.055, 4.392, 24.814], [9.98, 0.683, 14.378], [1.996, 7.892, 24.759], [6.067, 1.205, 20.213], [9.723, 6.142, 23.0], [1.514, 6.144, 20.661], [7.054, 9.871, 20.691], [3.125, 0.773, 21.155], [3.363, 4.39, 23.278], [0.83, 3.903, 17.634], [6.031, 4.122, 20.238], [1.95, 2.641, 22.795], [5.279, 9.196, 20.26], [1.996, 4.385, 24.752], [4.039, 7.906, 19.294], [3.365, 0.889, 23.278], [8.611, 4.391, 23.293], [10.056, 0.89, 24.812], [9.726, 2.642, 23.0], [0.701, 9.636, 24.385], [0.358, 7.889, 20.957], [8.613, 0.89, 23.29], [1.996, 0.886, 24.749], [8.811, 2.744, 19.195], [9.441, 7.958, 19.288], [1.947, 6.145, 22.799], [10.054, 7.887, 24.817], [7.198, 2.644, 22.806], [4.662, 10.392, 16.167], [1.502, 10.346, 17.198], [3.607, 2.644, 19.513], [0.634, 4.222, 20.385], [5.242, 1.177, 15.204], [2.374, 7.493, 16.047], [2.912, 7.516, 14.271], [6.203, 4.008, 16.689], [5.785, 8.907, 15.567], [8.937, 1.176, 15.661], [5.371, 10.126, 17.881], [1.866, 5.877, 16.171], [0.062, 9.043, 14.079], [1.319, 1.767, 18.783], [8.572, 8.138, 17.289], [7.001, 6.467, 15.892], [7.519, 8.245, 15.841], [0.278, 6.408, 18.959], [8.33, 9.867, 19.191], [3.699, 7.728, 17.292], [7.48, 4.608, 15.741], [9.869, 1.103, 17.185], [2.312, 2.833, 17.346], [1.978, 2.41, 15.729], [8.491, 8.211, 14.414], [8.325, 6.079, 19.125], [8.889, 4.786, 16.819]]}, "structure_after_r2SCAN": {"cell_angstrom": [10.5, 10.5, 30.0], "elements": "O O O O Si O O Si Si Si O O Si O O O O Si Si O O O O O Si Si O Si O O O O O Si Si Si O Si Si Si Si O O O O O O Si O O O O O O O O O O Si Si Si O O Si O O Si O O O Si O O O O O Hf O O Hf O O O O Hf O O O O O O O Hf O Hf O Hf O O Hf O O Hf Hf Hf Hf O Hf Hf O O Hf O O Hf O O O O O O Hf Hf O Hf O O O O O Hf Hf Hf O O Hf O Hf O O Hf O O O W Na O O O W O O O W O O Na O O O W O O O W O W O O O O", "tags": "101101000001100010010001011001010111111110001101100101011110111010010001211112222122122111112211122211121112211212122121211121121212222212211222111111111111111111111111111", "positions_angstrom": [[0.418, 5.491, 10.373], [8.428, 9.501, 7.33], [1.201, 2.457, 9.574], [1.018, 6.251, 12.795], [6.46, 1.243, 5.853], [7.188, 6.542, 11.574], [7.334, 5.438, 5.57], [0.918, 10.482, 6.368], [5.293, 10.36, 8.098], [8.407, 6.592, 6.029], [3.147, 2.494, 5.936], [9.221, 5.0, 12.311], [6.62, 7.894, 10.864], [2.041, 4.934, 5.907], [6.105, 4.55, 7.82], [6.341, 0.931, 7.446], [5.214, 10.422, 9.689], [0.314, 2.493, 8.18], [7.405, 8.448, 8.025], [1.89, 9.91, 9.948], [0.814, 1.424, 7.09], [8.409, 8.034, 5.198], [5.873, 8.886, 7.637], [4.512, 5.144, 10.072], [0.693, 5.272, 6.774], [5.302, 10.387, 11.31], [5.643, 1.392, 11.846], [3.574, 0.929, 5.982], [9.287, 2.164, 8.573], [5.368, 2.804, 9.639], [3.861, 0.274, 7.457], [3.832, 9.993, 11.836], [2.281, 0.068, 5.47], [0.551, 9.453, 9.155], [2.251, 7.314, 12.872], [0.284, 5.084, 11.931], [3.561, 6.688, 12.139], [1.075, 6.66, 9.5], [9.058, 1.281, 9.906], [7.601, 5.104, 12.265], [2.265, 10.076, 11.515], [7.872, 6.982, 7.521], [10.147, 10.115, 5.419], [5.003, 0.852, 5.183], [6.368, 9.232, 11.781], [0.154, 7.969, 9.638], [0.218, 3.897, 7.439], [6.405, 2.42, 10.833], [1.689, 1.053, 11.894], [9.927, 5.966, 6.003], [1.153, 6.205, 8.002], [5.157, 7.588, 10.236], [7.592, 0.254, 5.193], [1.647, 8.769, 12.319], [3.555, 4.084, 7.947], [7.503, 1.384, 10.219], [2.604, 7.029, 9.848], [7.025, 5.08, 13.77], [0.865, 2.271, 11.192], [6.264, 4.364, 6.188], [3.963, 6.574, 10.568], [9.785, 10.36, 9.608], [7.016, 3.79, 11.462], [4.898, 4.13, 8.861], [9.786, 1.898, 11.218], [6.743, 2.852, 5.739], [3.355, 4.049, 6.321], [1.039, 3.645, 12.036], [0.94, 9.397, 7.572], [4.732, 4.597, 5.633], [8.635, 9.6, 5.721], [7.56, 8.382, 9.636], [3.616, 9.952, 23.19], [7.267, 10.586, 15.77], [2.84, 1.461, 17.6], [2.117, 6.469, 19.408], [9.102, 4.894, 18.904], [6.385, 1.206, 24.95], [1.087, 9.95, 22.984], [-0.155, 2.952, 24.573], [6.384, 8.208, 24.962], [-0.282, 1.214, 21.109], [6.384, 4.701, 24.956], [3.941, 4.706, 24.999], [3.488, 0.95, 19.531], [3.941, 8.2, 25.001], [3.62, 2.954, 23.185], [7.234, 8.216, 21.164], [7.618, 1.233, 21.366], [7.562, 4.747, 21.425], [2.286, 4.777, 21.341], [2.094, 9.911, 19.322], [5.09, 2.953, 24.579], [8.863, 9.952, 23.193], [3.44, 4.926, 19.602], [4.643, 6.752, 19.832], [6.622, 3.002, 20.844], [3.943, 1.205, 25.001], [6.336, 6.461, 23.001], [5.088, 9.952, 24.582], [2.973, 4.368, 17.676], [2.143, 8.179, 21.3], [9.018, 1.136, 19.46], [-0.161, 6.453, 24.575], [1.06, 2.846, 20.848], [0.787, 9.897, 20.887], [-0.484, 9.844, 19.213], [2.502, 8.202, 23.47], [5.084, 6.453, 24.582], [0.382, 8.627, 16.099], [7.749, 3.005, 15.228], [7.749, 8.204, 23.484], [2.602, 10.011, 15.643], [6.334, 9.954, 22.997], [6.334, 6.276, 20.81], [3.618, 6.455, 23.182], [9.197, 4.706, 25.004], [9.65, 0.876, 14.557], [1.138, 8.206, 24.948], [5.281, 1.513, 20.369], [8.865, 6.456, 23.189], [0.727, 6.448, 20.842], [6.253, 10.174, 20.87], [2.296, 1.076, 21.336], [2.504, 4.704, 23.467], [0.222, 4.251, 17.924], [5.272, 4.416, 20.34], [1.091, 2.955, 22.984], [4.449, 9.525, 20.52], [1.138, 4.7, 24.941], [3.265, 8.216, 19.505], [2.506, 1.203, 23.468], [7.752, 4.705, 23.482], [9.198, 1.204, 25.002], [8.867, 2.956, 23.19], [-0.157, 9.95, 24.574], [-0.458, 8.202, 21.135], [7.755, 1.204, 23.479], [1.138, 1.201, 24.938], [8.075, 3.034, 19.395], [8.676, 8.254, 19.495], [1.088, 6.459, 22.988], [9.196, 8.201, 25.006], [6.34, 2.958, 22.995], [4.102, 10.601, 16.385], [0.822, 10.545, 17.301], [2.786, 2.951, 19.708], [-0.183, 4.533, 20.614], [4.757, 1.414, 15.514], [1.889, 7.722, 16.082], [2.682, 7.589, 14.384], [5.518, 4.204, 16.292], [5.259, 9.134, 15.82], [8.452, 1.39, 15.693], [4.653, 10.382, 18.151], [1.344, 6.123, 16.25], [-0.369, 9.256, 13.989], [0.568, 2.031, 18.957], [8.001, 8.416, 17.366], [6.542, 6.678, 15.844], [7.024, 8.475, 15.88], [-0.491, 6.7, 19.146], [7.547, 10.129, 19.367], [3.038, 8.041, 17.47], [6.971, 4.81, 15.678], [9.15, 1.359, 17.336], [1.634, 3.109, 17.558], [1.239, 2.748, 15.94], [8.031, 8.45, 14.471], [7.558, 6.387, 19.297], [8.165, 4.896, 17.016]]}, "run_times": ["melt and quench of 2 cells with the learned potential PET-MAD, 64 runs (171 atoms): 2,325 to 6,696 s each on 4 vCPUs (AMD EPYC, Intel Xeon).", "r²SCAN relaxation, 127 runs (171 atoms): 141 to 1,203 s each on 16 vCPUs (AMD EPYC, Intel Xeon).", "HSE06 single point, 4 runs (171 atoms): 728 to 1,085 s each on 16 vCPUs (AMD EPYC, Intel Xeon)."]}